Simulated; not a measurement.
{"series": "Ni(PF3)2* → Ni(PF3)* + PF3*, on the clean faces of conductors", "what_changes": "the face", "about": "These values are gathered from the members' own records, and the series may have further members that aren't given here. A pair of members is compared in the methods that have both. The methods disagree on it if two put it in opposite orders, each by more than any stated margin, and it's otherwise too close to tell if one is within that margin. Signs are counted likewise. A percentage is null where the mean size is within the margin. Agreement between methods doesn't show that they're right.", "quantities": [{"quantity": "the reaction's energy, in eV", "methods_and_checks": ["Plane-wave PAW DFT. rev-vdW-DF2 made the structures and vibrations, from starts that learned potentials proposed, and r²SCAN+rVV10, optB88-vdW and RPBE are single points on those structures. optB88-vdW is close kin to rev-vdW-DF2, so their agreement shows little, and RPBE has no dispersion, so it binds large fragments too weakly. A star marks what is adsorbed. Each fragment is alone in its cell on a clean face, where a film that grows is crowded and rough. Energies are electronic, with no zero-point energy unless they say so. Against 9 binding energies of H, O and small molecules on Ru, Rh and Ir, derived from measurements, the mean absolute error was 0.33 eV (29% of the mean size) in rev-vdW-DF2, 0.49 (43%) in r²SCAN+rVV10, 0.33 (29%) in optB88-vdW and 0.29 (25%) in RPBE. In rev-vdW-DF2, all of them were too strong. RPBE's error is mostly that of NH₃ and two alkanes, which it binds too weakly or not at all. In rev-vdW-DF2, 7 differences between them of over 0.2 eV (0.61 on average) were 25% off, and 100% had the right sign. So rev-vdW-DF2 missed our pass mark (0.2 eV and 25%, with differences under 50% off and 85% right in sign). Trends between faces are barely tested. No measured case had a halogen, a precursor or a large ligand, or was on Mo or a compound. In all 26 whole reactions that were checked against tabulated enthalpies (of metal halides, carbonyls and RuO₄), all four methods put the way from the gaseous precursor to the film too far uphill, by a mean 1.6 to 1.9 eV a molecule (47% to 57% of the mean size). Their spread doesn't show this error, and how it's shared among the steps is unknown."], "members": [{"member": "NiAl(100)", "rev-vdW-DF2": -1.19, "r²SCAN+rVV10": -0.96, "optB88-vdW": -1.32, "RPBE": -1.04}, {"member": "NiAl(110)", "rev-vdW-DF2": 0.34, "r²SCAN+rVV10": 0.35, "optB88-vdW": 0.37, "RPBE": 0.26}, {"member": "NiSi(010)", "rev-vdW-DF2": -0.63, "r²SCAN+rVV10": -0.65, "optB88-vdW": -0.54, "RPBE": -0.69}, {"member": "NiSi(111)", "rev-vdW-DF2": -0.47, "r²SCAN+rVV10": -0.45, "optB88-vdW": -0.41, "RPBE": -0.53}, {"member": "NiSi₂(111)", "rev-vdW-DF2": -0.03, "r²SCAN+rVV10": 0.11, "optB88-vdW": 0.02, "RPBE": -0.13}, {"member": "Ni₂Al₃(10-11)", "rev-vdW-DF2": -0.39, "r²SCAN+rVV10": -0.04, "optB88-vdW": -0.48, "RPBE": -0.28}, {"member": "δ-Ni₂Si(100)", "rev-vdW-DF2": -0.97, "r²SCAN+rVV10": -0.89, "optB88-vdW": -1.05, "RPBE": -1.2}]}, {"quantity": "the barrier, as the rise from the reactants to the highest of them, the top and the products, in eV"}]}